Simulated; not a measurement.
{"formula": "Zr5Sn", "space_group": "P-62m", "property": "orbital make-up of the electronic states", "method": {"name": "r²SCAN, with Löwdin's projections of the states", "program": "our DFT code", "known_error": "In our tests on 61 crystals, our DFT code and VASP agreed within 0.05 eV on a centre and 1 point on a share nine times in ten, but another choice of orbitals often changes a share by 10 to 60% of itself, and typically moves a centre by 0.1 eV, or by 0.3 for an early metal's d and 0.7 for a metal's p."}, "notes": ["Our DFT code projects the states on free atoms' orbitals, made orthogonal by Löwdin's method, and our own script averages over energy, so counts and shares are approximate.", "A shell's centre is the mean energy of the middle 80% of its filled states, over all its element's atoms, and its marks are the means around their 10% and 90% points. Its count includes its share of the bonds, so a formally empty shell has one too.", "Energies are from the Fermi level, and states are counted down to −17 eV. A shell may have gaps between its marks, so its centre is a mean and needn't be a level. Weight in a distant band can pull a mark far out, and the centre too.", "Densities of states are of both spins, and are converged to about 5%, except beside narrow peaks and in dips. Those at the Fermi level are averaged over about 0.1 eV, so beside a steep edge they take in its tail.", "The rest of the states lies in shells that aren't named, such as most elements' outer s, or in no orbital, as between the atoms. Most metals' empty p shells aren't projected on, so their neighbours' counts and shares take in part of that weight.", "These states are calculated without spin–orbit coupling, which would split Sn 5p."], "caution": "The crystal's structure or ground state is in some doubt; see the notes after the results.", "values": {"filled_shells": {"Zr 4d": {"electrons_per_atom": 3.1, "centre_eV": -1.54, "lower_mark_eV": -3.4, "upper_mark_eV": -0.4}, "Sn 5s": {"electrons_per_atom": 1.3, "centre_eV": -8.19, "lower_mark_eV": -8.5, "upper_mark_eV": -5.7}, "Sn 5p": {"electrons_per_atom": 3.0, "centre_eV": -3.06, "lower_mark_eV": -4.4, "upper_mark_eV": -1.1}}, "states_at_the_fermi_level_per_eV_per_atom": 1.1, "mean_states_per_eV_per_atom_in_ranges_from_the_fermi_level": {"−1.5 to 0 eV": 1.08, "−0.3 to 0 eV": 0.84, "0 to 0.3 eV": 1.17, "0 to 1.5 eV": 1.22}, "shares_at_the_fermi_level_percent": {"Zr 4d": 86, "Sn 5p": 5, "the rest": 8}, "states_at_the_fermi_level_per_eV_per_atom_of_its_element": {"Zr 4d": 1.13, "Sn 5s": 0.033, "Sn 5p": 0.36}}, "structure": {"cell": {"a": 5.561, "c": 5.135}, "sites": [["Zr", "2c", "1/3", "2/3", 0], ["Zr", "3g", 0.319, 0, 0.5], ["Sn", "1a", 0, 0, 0]], "relaxed_in": "r²SCAN", "starting_structure": "a calculated one from the Alexandria database"}, "ground_state": {"method": "r²SCAN", "program": "our DFT code", "energy_above_hull_meV_per_atom": 84, "magnetic_order": "none"}, "notes_on_the_results": {"notes": ["Within 1.5 eV of the Fermi level the density of states, per eV and atom and averaged over about 0.1 eV, is highest (1.64) at +0.95 eV. Within 1.5 eV of the Fermi level it is lowest (0.50) at −0.45 eV.", "The remaining notes are on the crystal's structure and ground state.", "Another structure of this formula, one from Alexandria in space group Cmmm, lies 51 meV per atom below the crystal."]}, "run_times": {"this_property": ["Our DFT code, r²SCAN single point with density of states (6 atoms, 448 k-points, 2,548-point k-mesh for the density of states): 37 s on 4 vCPUs (AMD EPYC)."]}}